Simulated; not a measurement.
{"material": "Fm-3m Pd(111) on Cmcm FeAl₆(001)", "family": "joints between two conductors", "design": {"substrate": "FeAl6", "film": "Pd", "fit": 1}, "method": "One abrupt interface between two stoichiometric slabs in vacuum, at 0 K, with the film strained to the substrate. Each crystal was relaxed beforehand in r²SCAN+rVV10 in VASP. The learned potential PET-MAD ranked its faces and endings, and with D3 chose the arrangement, and but for a ferromagnet set the film's thinning and inner displacements and each slab's far face, which DFT holds as they are. r²SCAN+rVV10 in our DFT code (PAW, 480 eV, dipole correction) relaxed up to 6 Å on each side of the interface, and the same atoms of each slab alone, for up to three pairs of endings. The values are those of the pair with the highest work of separation less what its two cuts cost in the potential.", "check_against_measurements": {"summary": "The works were compared with published values for 30 pairs. The 6 pairs of solid elements, whose values rest on estimated surface energies, were 0.27 J/m² off (root mean square), but the 24 of a metal on a carbide, nitride or boride, mostly measured as liquid drops and then raised by 28% (the median by which the solid metals' calculated surface energies exceed their liquids' measured surface tensions), were 1.3 J/m² too high on average, and their differences hardly beat predicting none (1.15 against 1.26 J/m²). The work functions of 41 faces, nearly all of elements, were 0.31 eV off, and 0.11 eV too low on average. Works between other compounds, and the distance, are unchecked. About a fifth of the library was added after this comparison: most of its magnets, ordered alloys and semimetals, every crystal of over 24 atoms, and those with Pr, Nd or a noble gas.", "properties": {"work of separation": {"bar": "missed, with an error in a change of 1.18 J/m², against a bar of 0.45 and 1.44 for predicting no change", "least_change_taken_as_resolved": "1.45 J/m²"}, "contact potential": {"bar": "missed, with an error in a change of 0.41 eV, against a bar of 0.30 and 0.82 for predicting no change", "least_change_taken_as_resolved": "0.45 eV"}}}, "known_limit": "Where a line on other endings gives only their values, their warnings weren't printed. Such an ending may have a field, charge in its bands, next to no gap or rearranged atoms, as about half of those in a test of junctions did.", "warnings": ["Nothing tests whether the two crystals would react, or whether this interface could be grown. Other faces, endings or oxygen contents can give very different values."], "caution": "Some of these results are doubtful; see the notes after them.", "substrate": {"formula": "FeAl6", "space_group": "Cmcm", "lattice_lengths_A": [7.368, 6.39, 8.665], "face": "(001)", "cells_in_the_ending": 1, "outer_planes_before_relaxing": "Al₂, Al at 0.9 Å, FeAl₂ at 2.2 Å", "bare_work_function_eV": 4.66}, "film": {"formula": "Pd", "space_group": "Fm-3m", "lattice_lengths_A": [3.897, 3.897, 3.897], "face": "(111)", "cells_in_the_ending": 1, "outer_planes_before_relaxing": "Pd, Pd at 2.3 Å", "bare_work_function_eV": 5.3}, "fit": "14 cells of Pd(111) on 4 of FeAl₆(001), with [2-31] along [100], in 94.2 Å² and 168 atoms; the film is strained by +1.2% and +1.1% in the plane and −0.9% along its normal", "values": {"work_of_separation_J_per_m2": 4.67, "shortest_distance_across_A": 2.4, "contact_potential_eV": 0.64}, "standard_errors": {}, "definitions": {"work_of_separation_J_per_m2": "The energy to part the interface into two relaxed slabs, with the film still strained.", "shortest_distance_across_A": "The shortest distance between an atom of the substrate and one of the film.", "contact_potential_eV": "The film's work function less the substrate's, on the bare faces that join."}, "search": ["the learned potential PET-MAD, with D3's dispersion, relaxed 48 placings of 3 pairs of endings, and has a work of separation of 4.95 J/m² for this one", "FeAl₆ ends, before relaxing and in one cell of its face, in Al₂, Al at 0.9 Å, FeAl₂ at 2.2 Å"], "other_endings": ["in the same DFT with FeAl₆ ending in Al, Al₂ at 0.9 Å, Al at 1.7 Å, which ranks 0.15 J/m² behind: contact potential +1.16 eV and work of separation 4.61 J/m²", "in the same DFT with FeAl₆ ending in Al, FeAl₂ at 1.3 Å, Al at 2.6 Å, which ranks 0.54 J/m² behind: contact potential +0.85 eV and work of separation 4.13 J/m²"], "bonding": "shortest distance across 2.40 Å (Pd–Al, the film's atom first); contacts within 1.17 times their covalent radii and 0.7 Å of both atoms' shortest: Pd–Al 38.2 per nm² at 2.40–2.72 Å", "structure": {"cell_A": [[5.566, 4.828, 0.0], [-8.373, 9.655, 0.0], [0.0, 0.0, 38.4]], "symbols": "Al Fe Al Al Al Al Al Al Fe Al Al Al Al Al Al Fe Al Al Al Al Al Al Fe Al Al Al Al Al Al Fe Al Al Al Al Al Al Fe Al Al Al Al Al Al Fe Al Al Al Al Al Al Fe Al Al Al Al Al Al Fe Al Al Al Al Al Al Fe Al Al Al Al Al Al Fe Al Al Al Al Al Al Fe Al Al Al Al Al Pd Pd Pd Pd Pd Pd Pd Pd Pd Pd Pd Pd Pd Pd Pd Pd Pd Pd Pd Pd Pd Pd Pd Pd Pd Pd Pd Pd Pd Pd Pd Pd Pd Pd Pd Pd Pd Pd Pd Pd Pd Pd Pd Pd Pd Pd Pd Pd Pd Pd Pd Pd Pd Pd Pd Pd Pd Pd Pd Pd Pd Pd Pd Pd Pd Pd Pd Pd Pd Pd Pd Pd Pd Pd Pd Pd Pd Pd Pd Pd Pd Pd Pd Pd", "substrate_atoms": 84, "positions_from_the_learned_potential_A": [[-0.77, 6.5, 6.76], [0.52, 5.02, 8.15], [-1.24, 9.1, 7.94], [-3.27, 7.34, 7.94], [-0.79, 6.53, 9.38], [0.39, 8.81, 10.19], [-3.22, 5.69, 10.19], [-2.03, 7.97, 11.04], [-3.34, 9.47, 12.36], [-1.54, 5.36, 12.36], [0.48, 7.11, 12.36], [-2.02, 7.95, 13.67], [-3.3, 5.7, 14.42], [0.43, 8.76, 14.52], [-0.86, 6.57, 15.54], [0.38, 4.97, 16.71], [-1.31, 9.14, 16.46], [-3.34, 7.32, 16.43], [-0.6, 6.52, 18.46], [0.06, 9.16, 18.72], [-3.16, 5.45, 18.67], [-0.08, 11.33, 6.76], [-4.36, 5.02, 8.15], [-6.12, 9.1, 7.94], [-2.58, 12.17, 7.94], [-0.1, 11.36, 9.38], [-4.48, 8.81, 10.19], [-2.53, 10.51, 10.19], [-1.34, 12.79, 11.04], [-2.65, 14.3, 12.36], [-0.85, 10.18, 12.36], [-4.39, 7.11, 12.36], [-6.9, 7.95, 13.67], [-2.59, 10.53, 14.46], [-4.48, 8.84, 14.47], [-0.18, 11.4, 15.49], [1.13, 9.87, 16.66], [-6.18, 9.12, 16.42], [-2.62, 12.22, 16.44], [-5.38, 7.1, 18.38], [-2.79, 8.37, 18.7], [-2.41, 10.95, 18.67], [-4.96, 11.33, 6.76], [-3.67, 9.85, 8.15], [2.94, 4.27, 7.94], [0.92, 2.51, 7.94], [-4.97, 11.36, 9.38], [4.58, 3.99, 10.19], [0.97, 0.86, 10.19], [2.15, 3.14, 11.04], [0.85, 4.64, 12.36], [-5.73, 10.18, 12.36], [-3.7, 11.94, 12.36], [2.17, 3.12, 13.67], [0.87, 0.94, 14.52], [4.57, 4.01, 14.47], [-5.09, 11.44, 15.69], [-3.63, 9.82, 16.68], [2.75, 4.34, 16.38], [0.85, 2.43, 16.89], [-4.98, 10.09, 18.63], [-4.53, 12.86, 18.52], [-7.58, 9.09, 18.66], [4.11, 6.5, 6.76], [-0.17, 0.2, 8.15], [-1.93, 4.27, 7.94], [1.6, 7.34, 7.94], [4.09, 6.53, 9.38], [-0.3, 3.99, 10.19], [1.66, 5.69, 10.19], [2.84, 7.97, 11.04], [-4.03, 4.64, 12.36], [3.33, 5.36, 12.36], [-0.21, 2.29, 12.36], [-2.71, 3.12, 13.67], [1.54, 5.77, 14.49], [-0.25, 3.92, 14.55], [3.95, 6.62, 15.68], [5.3, 4.94, 16.62], [-2.12, 4.34, 16.41], [1.49, 7.36, 16.83], [4.28, 6.0, 18.53], [-0.78, 3.84, 18.66], [1.62, 4.94, 18.72], [2.62, 6.16, 31.64], [4.21, 5.93, 29.41], [0.24, 0.87, 27.21], [2.63, 6.15, 25.01], [4.22, 5.94, 22.76], [3.25, 4.7, 20.47], [-2.55, 4.09, 31.64], [-0.96, 3.86, 29.41], [0.63, 3.63, 27.21], [-2.55, 4.09, 25.01], [-0.97, 3.86, 22.77], [-1.97, 2.6, 20.4], [0.03, 5.13, 31.64], [1.62, 4.9, 29.41], [3.22, 4.67, 27.21], [0.04, 5.12, 25.0], [1.64, 4.91, 22.78], [0.67, 3.62, 20.58], [-4.74, 5.82, 31.64], [-3.15, 5.59, 29.41], [-1.56, 5.36, 27.21], [-4.75, 5.82, 25.01], [-3.14, 5.6, 22.81], [1.47, 9.12, 20.65], [-2.16, 6.85, 31.64], [-0.57, 6.62, 29.41], [1.02, 6.39, 27.21], [-2.15, 6.85, 25.01], [-0.56, 6.61, 22.79], [-1.54, 5.35, 20.49], [0.43, 7.89, 31.64], [2.02, 7.65, 29.41], [-1.96, 2.6, 27.21], [0.43, 7.89, 25.01], [2.05, 7.63, 22.8], [1.03, 6.46, 20.49], [-1.37, 12.37, 31.64], [-5.35, 7.31, 29.41], [-3.75, 7.08, 27.21], [-1.38, 12.37, 25.0], [-5.36, 7.3, 22.76], [-0.77, 10.82, 20.46], [-4.35, 8.58, 31.64], [-2.76, 8.34, 29.41], [-1.17, 8.12, 27.21], [-4.36, 8.58, 25.0], [-2.76, 8.32, 22.8], [-3.8, 7.04, 20.48], [-1.76, 9.61, 31.64], [-0.17, 9.38, 29.41], [1.42, 9.15, 27.21], [-1.77, 9.61, 25.01], [-0.19, 9.37, 22.8], [-1.17, 8.07, 20.5], [4.81, 4.44, 31.64], [-7.54, 9.03, 29.41], [-5.95, 8.81, 27.21], [4.81, 4.43, 24.99], [-7.54, 9.02, 22.76], [-2.99, 12.57, 20.49], [-6.54, 10.3, 31.64], [-4.95, 10.07, 29.41], [-3.36, 9.84, 27.21], [-6.55, 10.29, 25.01], [-4.99, 10.07, 22.77], [-5.95, 8.75, 20.43], [-3.96, 11.34, 31.64], [-2.37, 11.1, 29.41], [-0.77, 10.87, 27.21], [-3.97, 11.33, 25.0], [-2.37, 11.1, 22.79], [-3.39, 9.81, 20.61], [-0.36, 2.37, 31.64], [1.23, 2.14, 29.41], [-5.55, 11.56, 27.21], [-0.36, 2.37, 25.0], [1.25, 2.13, 22.79], [0.26, 0.92, 20.53], [2.23, 3.41, 31.64], [-4.56, 12.83, 29.41], [-2.96, 12.6, 27.21], [2.23, 3.4, 25.0], [-4.56, 12.82, 22.75], [-5.58, 11.59, 20.4]], "relaxed_positions_A": [[-0.77, 6.5, 6.76], [0.52, 5.02, 8.15], [-1.24, 9.1, 7.94], [-3.27, 7.34, 7.94], [-0.79, 6.53, 9.38], [0.39, 8.81, 10.19], [-3.22, 5.69, 10.19], [-2.03, 7.97, 11.04], [-3.34, 9.47, 12.36], [-1.54, 5.36, 12.36], [0.48, 7.11, 12.36], [-2.02, 7.95, 13.67], [-3.28, 5.7, 14.45], [0.41, 8.77, 14.53], [-0.85, 6.56, 15.53], [0.41, 4.98, 16.73], [-1.29, 9.13, 16.53], [-3.33, 7.31, 16.5], [-0.6, 6.52, 18.49], [0.1, 9.13, 18.78], [-3.14, 5.44, 18.73], [-0.08, 11.33, 6.76], [-4.36, 5.02, 8.15], [-6.12, 9.1, 7.94], [-2.58, 12.17, 7.94], [-0.1, 11.36, 9.38], [-4.48, 8.81, 10.19], [-2.53, 10.51, 10.19], [-1.34, 12.79, 11.04], [-2.65, 14.3, 12.36], [-0.85, 10.18, 12.36], [-4.39, 7.11, 12.36], [-6.9, 7.95, 13.67], [-2.58, 10.53, 14.49], [-4.48, 8.83, 14.49], [-0.17, 11.4, 15.52], [1.14, 9.85, 16.68], [-6.15, 9.13, 16.49], [-2.62, 12.23, 16.5], [-5.37, 7.07, 18.43], [-2.77, 8.35, 18.76], [-2.39, 10.94, 18.73], [-4.96, 11.33, 6.76], [-3.67, 9.85, 8.15], [2.94, 4.27, 7.94], [0.92, 2.51, 7.94], [-4.97, 11.36, 9.38], [4.58, 3.99, 10.19], [0.97, 0.86, 10.19], [2.15, 3.14, 11.04], [0.85, 4.64, 12.36], [-5.73, 10.18, 12.36], [-3.7, 11.94, 12.36], [2.17, 3.12, 13.67], [0.9, 0.92, 14.53], [4.57, 4.0, 14.49], [-5.07, 11.43, 15.68], [-3.61, 9.82, 16.7], [2.8, 4.32, 16.46], [0.81, 2.47, 16.82], [-4.96, 10.06, 18.7], [-4.51, 12.85, 18.61], [-7.56, 9.09, 18.73], [4.11, 6.5, 6.76], [-0.17, 0.2, 8.15], [-1.93, 4.27, 7.94], [1.6, 7.34, 7.94], [4.09, 6.53, 9.38], [-0.3, 3.99, 10.19], [1.66, 5.69, 10.19], [2.84, 7.97, 11.04], [-4.03, 4.64, 12.36], [3.33, 5.36, 12.36], [-0.21, 2.29, 12.36], [-2.71, 3.12, 13.67], [1.57, 5.76, 14.52], [-0.26, 3.93, 14.55], [3.96, 6.61, 15.67], [5.34, 4.96, 16.64], [-2.09, 4.33, 16.46], [1.48, 7.37, 16.82], [4.33, 6.0, 18.57], [-0.74, 3.84, 18.72], [1.65, 4.95, 18.79], [2.62, 6.14, 31.72], [4.21, 5.9, 29.49], [0.24, 0.85, 27.29], [2.63, 6.14, 25.08], [4.24, 5.94, 22.84], [3.28, 4.69, 20.55], [-2.55, 4.07, 31.72], [-0.96, 3.83, 29.49], [0.63, 3.61, 27.29], [-2.54, 4.08, 25.09], [-0.95, 3.85, 22.85], [-1.94, 2.6, 20.45], [0.04, 5.1, 31.72], [1.63, 4.87, 29.49], [3.22, 4.64, 27.29], [0.05, 5.11, 25.08], [1.65, 4.91, 22.85], [0.7, 3.63, 20.66], [-4.74, 5.79, 31.72], [-3.15, 5.56, 29.49], [-1.56, 5.33, 27.29], [-4.74, 5.81, 25.09], [-3.12, 5.6, 22.89], [1.49, 9.12, 20.73], [-2.15, 6.83, 31.72], [-0.56, 6.59, 29.49], [1.03, 6.36, 27.29], [-2.14, 6.84, 25.09], [-0.53, 6.61, 22.86], [-1.51, 5.35, 20.56], [0.43, 7.86, 31.72], [2.02, 7.63, 29.49], [-1.95, 2.57, 27.29], [0.45, 7.87, 25.08], [2.07, 7.63, 22.86], [1.04, 6.46, 20.54], [-1.37, 12.34, 31.72], [-5.34, 7.28, 29.49], [-3.75, 7.05, 27.29], [-1.37, 12.36, 25.08], [-5.34, 7.3, 22.85], [-0.75, 10.81, 20.53], [-4.35, 8.55, 31.72], [-2.76, 8.32, 29.49], [-1.16, 8.09, 27.29], [-4.35, 8.56, 25.07], [-2.74, 8.33, 22.88], [-3.78, 7.03, 20.56], [-1.76, 9.59, 31.72], [-0.17, 9.35, 29.49], [1.42, 9.12, 27.29], [-1.76, 9.6, 25.09], [-0.16, 9.38, 22.89], [-1.16, 8.07, 20.58], [4.82, 4.41, 31.72], [-7.53, 9.01, 29.49], [-5.94, 8.78, 27.29], [4.82, 4.43, 25.07], [-7.53, 9.02, 22.84], [-2.96, 12.57, 20.57], [-6.54, 10.27, 31.72], [-4.95, 10.04, 29.49], [-3.36, 9.81, 27.29], [-6.55, 10.28, 25.08], [-4.96, 10.07, 22.86], [-5.93, 8.73, 20.52], [-3.95, 11.31, 31.72], [-2.36, 11.08, 29.49], [-0.77, 10.85, 27.29], [-3.96, 11.32, 25.08], [-2.35, 11.1, 22.87], [-3.38, 9.81, 20.68], [-0.36, 2.34, 31.72], [1.23, 2.11, 29.49], [-5.55, 11.54, 27.29], [-0.35, 2.36, 25.08], [1.26, 2.13, 22.86], [0.28, 0.91, 20.6], [2.23, 3.38, 31.72], [-4.55, 12.8, 29.49], [-2.96, 12.57, 27.29], [2.23, 3.39, 25.08], [-4.55, 12.83, 22.84], [-5.56, 11.57, 20.48]], "largest_force_eV_per_A": 0.015}, "notes_on_the_results": {"warnings": ["The interface has rearranged, moving an atom of Al in FeAl₆ by 1.8 Å. The work includes that, and another search could end elsewhere."]}, "run_times": ["structure search with the learned potential PET-MAD and D3 (168 atoms): 322 s on 16 vCPUs (AMD EPYC).", "r²SCAN+rVV10 relaxation of a slab in our DFT code, 7 runs (84 to 168 atoms): 30 to 437 s each on 16 vCPUs (AMD EPYC).", "r²SCAN+rVV10 single point of a slab in our DFT code, 7 runs (84 to 168 atoms): 27 to 596 s each on 16 vCPUs (AMD EPYC, Intel Xeon)."]}